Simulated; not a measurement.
{"title": "A matched pair for the selective deposition of HfO₂: HfCp(NMe₂)₃, with BuNH₂ as the inhibitor, on W(110) and on SiO₂", "precursor": "HfCp(NMe₂)₃ [(cyclopentadienyl)tris(dimethylamido)hafnium]", "inhibitor": "BuNH₂ [butylamine]", "co-reactant": "H₂O [water]", "series": ["Selective deposition: HfCp(NMe₂)₃ [(cyclopentadienyl)tris(dimethylamido)hafnium], after each inhibitor, on two surfaces. The first is bare W(110), and the second is amorphous SiO₂ with 4.1 OH per nm²"], "method": "Plane-wave PAW DFT, on periodic slabs. Learned potentials quenched any glass and proposed the poses and paths, and r²SCAN+rVV10 refined the lowest, so it gives the structures, bond lengths and charges. The other functionals' energies are single points on those structures, with hybrids only where the slab has a gap. A lower pose or path may exist, and only a few sorts of first reaction were searched. On a layer those were up to three sorts at what is left of the surface, and one attack on the inhibitor.", "known_errors": "Such calculations failed our test of whether they predict a measured selectivity. A kinetic rule, which we fixed beforehand, turned their energies into a call of growth on one surface, on the other, or with no selectivity. It was right for 22 of 50 published cases (44%), where always saying “no selectivity” is right for 25. Of the 25 selective cases it got 6 and had 3 backwards, and it called 9 of the other 25 selective. Where all the functionals agreed it was right for 19 of 38. On 24 further cases it got 11, as does that same guess. This tests the slabs, the energies and that rule together, and says nothing of any one energy's accuracy. The simpler comparisons of rates that are given here weren't tested themselves, and neither they nor the methods' agreement should be read as a forecast of whether or where a film grows. Each surface is one small, ideal patch, which is taken to stay as it is. A rate is that of the most reactive site that was found, however scarce, so a face with few such sites can seem as reactive as one with many. Steps, grain boundaries, dirt, later reactions, the precursor's decomposition in the gas and the growth of nuclei are left out, so a ratio of first steps' rates isn't a film's selectivity. This method's transition states missed our check against measurements: r²SCAN+rVV10 put 18 of 19, mostly of small molecules on silicon and metals, lower against the gas than experiments do, and was off by 0.38 eV on average (76% of their mean size, or 3.7 decades in a rate at 250 °C), and rev-vdW-DF2 by 0.30 eV (59%). A second check judged r²SCAN+rVV10's mean errors by pass marks that we fixed beforehand. Its measurements are mostly of small molecules, and its desorptions mostly of weakly bound ones, near 200 K. The 55 free-energy barriers to desorption from metals were 22% off, mostly too high, which passes, but is no better than guessing one value for all (rev-vdW-DF2 was 30% off, mostly too low, and misses). Without Au and Ag r²SCAN+rVV10's error is 32%, which would miss. The 31 on bare oxides and graphite were 18% off, which passes (rev-vdW-DF2 was 29% off, and misses). The 20 prefactors of desorption were 1.5 decades off, mostly too high, which only just passes, but is no better than guessing one value for all. The 16 free-energy barriers to a first reaction on metals were 26% off, mostly too low, which misses (rev-vdW-DF2 was 26% off, mostly too low, and misses). The 14 free-energy barriers to a layer's decomposition on metals were 51% off, mostly too high, which misses, and is no better than guessing one value for all (rev-vdW-DF2 was 50% off, and misses). The worst was four times too high, in a perfect layer that left its fragments no free site, and 3 more layers gave no value. The 10 chances that a precursor reacts at a collision were 4.2 decades off, too high in 8, which misses, and is no better than guessing one value for all (rev-vdW-DF2 was 4.0 decades off, too high in 8, and misses). About half of those references are our estimates from the dose that saturates a face, whereas the calculation is for its best site. The 12 chances that H₂ or CH₄ reacts at a collision with a metal were 1.6 decades off, too high in 12, which passes (rev-vdW-DF2 was 1.0 decades off, too high in 10, and passes). The 43 full layers' densities were 27% off, which misses. On metals the outcome was right for 42 of 43 molecules that react on heating, and 18 of 27 that leave whole, which misses. Another 5 of its slowest cases hadn't ended. No rate was checked for a precursor of Mo, Ru or Hf, on a native oxide, or for any precursor on a layer. The SiO₂ slab isn't in its lowest form. The values here count from the slab as it was prepared, unless they say otherwise.", "definitions": "Energies are electronic ones, in eV, with no zero-point term. A binding energy, a top and a reaction energy count from the surface and the molecule apart, and are negative where they lie lower. A reaction's top is its highest saddle, or what stands in for one, and its products may lie higher still. Its barrier is that top above the whole molecule's bound state, as it's given. No barrier was searched between that state and the gas or a path's start, so the desorption barrier is taken as the binding's size. A reaction's values are those of the site where its path was followed, and its product may lie lower at another. A table of the fastest reaction's rates takes each method's own fastest at each temperature. But on a layer each reaction's way in from the gas was followed too, and gives the top where it's the harder step. A layer's loss counts from the intact layer, with any co-reactant apart. It's that of one of the better-held molecules, so a weaker one may go sooner, and the last ones later. A method that has no value for it is given r²SCAN+rVV10's in the fates. Those and the uptakes are a freshly dosed layer's, before any co-reactant. A star marks what is bound to the surface, and ·H a molecule or ligand that has taken up a hydrogen.", "rates": {"about": "Rates are by transition-state theory, from each named method's energies on r²SCAN+rVV10's structures, with a value for each temperature. The spread is the range of the methods' logarithms. rev-vdW-DF2 and optB88-vdW are close kin, so their agreement shows little. Gases are ideal, with their translation, rigid rotation, symmetry number and spin. Calculated vibrations are r²SCAN+rVV10's harmonic ones, of the whole molecule and of the surface's light atoms that it engages. A small imaginary one counts as real, and any under 50 cm⁻¹ is raised to that. Estimated vibrations come from a rule of ours, which turns a gas's rigid motions into soft vibrations and is fitted to calculated ones, so their prefactors are only typical ones. On 919 calculated states, most of them outside that fit, it misses the free energy's thermal part by 12% on average (about 13-fold in a rate at 280 °C), and by far more with bulky ligands, so it's shifted to match a like calculated state where there is one. For a bulky precursor that is bonded or reacting on an insulator's layer, that shift instead comes from fits of ours to how tightly its structure is held, made on about 4,000 calculated states. With each face left out in turn, they miss those states' thermal part by 5% on average (about threefold in a rate at 250 °C). They're less sure in the most crowded states, and at a top that is no saddle. On a conductor's layer the same fits are used, and are less sure, since they were made on insulators. They're corrected there by half of their mean miss on the clean face, for that precursor or else for others. Every site is taken to cover 0.2 nm², to match the calculated one, to ignore its neighbours and to trap each molecule that strikes it while it's empty. Desorption follows from that by detailed balance. “At once” marks a constant over kT/h, about 10¹³ s⁻¹, where this theory fails and no spread is given. A reaction's rate is how fast an unreacted site is converted for good, if that were its only reaction. A product can fall back until its by-product leaves, or until a further step uses it up, which is assumed to take a second. Only the time that a site spends unreacted is counted, so a rate can exceed that step's. A layer's group that leaves as a molecule counts as lost only once it's in the gas. An H atom that splits off an arriving molecule on a metal is assumed not to return. The rate includes the wait for a molecule, so it can't exceed the collisions, and methods that all reach that limit may still differ on the barrier. Tunnelling, other conformers and a weakly bound molecule's free gliding are left out, so the spread isn't the whole error. These are single steps on an ideal face, and not rates of growth.", "celsius": [150, 250, 350], "pressures_Pa": {"precursor": 10, "inhibitor": 100, "co-reactant": 100}}, "surfaces": {"W(110)": {"is": "bare W(110)", "work_function_eV": {"r²SCAN+rVV10": 4.99}}, "SiO₂": {"is": "amorphous SiO₂ with 4.1 OH per nm²", "note": "This is one patch of 1.5 nm² of one glass, whose sites differ from each other and from other patches'. It has strained small rings, and hollows about 5 Å deep.", "slab's_band_edges_from_the_vacuum_eV": {"r²SCAN+rVV10": {"highest_filled": -8.15, "lowest_empty": -1.93}, "HSE06-D3(BJ)": {"highest_filled": -9.09, "lowest_empty": -1.75}}}}, "precursor_on_the_clean_surfaces": {"W(110)": {"cell": "1.13 nm², 64 atoms before the gas, 3×3 k-points and 510 eV", "doubts": ["Some of these results are doubtful; see the notes after them."], "whole_molecule": {"held_by": "3 bonds between its Hf and the face's W, 7 bonds between its C and the face's W and 2 bonds between its N and the face's W", "shortest_distances_Å": {"its Hf to the face's W": 2.91, "its C to the face's W": 2.22, "its N to the face's W": 2.3}, "its_most_stretched_bond": "Hf–C, by 90%", "bader_charge_of_the_bound_molecule_e": -1.34, "binding_energy_eV": {"r²SCAN+rVV10": -4.46, "rev-vdW-DF2": -3.85, "optB88-vdW": -3.6, "spread": "0.86 eV (19%)"}, "vibrations": "calculated", "desorption": {"log10_prefactor_per_second_at_250_C": 22.3, "log10_rate_constant_per_second": {"r²SCAN+rVV10": [-31.5, -21.2, -14.2], "rev-vdW-DF2": [-24.2, -15.3, -9.3], "optB88-vdW": [-21.2, -12.9, -7.2], "spread": [10.3, 8.3, 7.0]}}}, "fastest_reaction_by_r²SCAN+rVV10_at_250_C": {"equation": "HfCp(NMe₂)₃ → C₁₁H₂₂HfN₃* + H*, by C–H scission", "doubts": ["Its top is the highest structure on the lowest way through all that DFT's search calculated, and may be no true saddle.", "Some of these results are doubtful; see the notes after them."], "sort": "scission of one of its C–H bonds", "lengths_at_its_top_Å": {"C–H, parting": 1.48}, "bader_charge_of_the_gas's_atoms_at_its_end_e": -2.16, "vibrations": "calculated", "log10_prefactor_per_second_at_250_C": 12.9, "notes_on_the_results": {"doubts": ["An approximate top stands in for its transition state, so its rate is rough.", "On its path the molecule comes near its periodic image, so the values include that contact."]}}, "other_reactions": [{"equation": "HfCp(NMe₂)₃ → Hf(C₅H₅)(NMe₂)₂* + NMe₂*", "doubts": ["Some of these results are doubtful; see the notes after them."], "notes_on_the_results": {"doubts": ["On its path the molecule comes near its periodic image, so the values include that contact.", "Its reaction energy is that of a lower form of the product, to which no way was calculated."]}}, {"equation": "HfCp(NMe₂)₃ → Hf(NMe₂)₃* + C₅H₅*", "no_result": "DFT followed it, but its top, its product or its rate was unsound, so its values are left out. As calculated it wasn't clearly faster than those that are given, though it might be."}], "notes_on_the_results": {"doubts": ["The bound molecule comes within 2.2 Å of its periodic image, so its energy includes that contact.", "The bound molecule has a bond far longer than in the gas (Hf–C, by 90%), so it's only loosely called whole. Its binding, and the barriers that count from it, are those of a molecule that has already opened or partly come apart."]}}, "SiO₂": {"cell": "1.45 nm², 101 atoms before the gas, 1×1 k-points and 540 eV", "doubts": ["Some of these results are doubtful; see the notes after them."], "whole_molecule": {"held_by": "1 hydrogen bond between its N and the face's H", "shortest_distances_Å": {"its N to the face's H": 1.6}, "its_most_stretched_bond": "Hf–N, by 5%", "bader_charge_of_the_bound_molecule_e": 0.15, "binding_energy_eV": {"r²SCAN+rVV10": -1.3, "rev-vdW-DF2": -1.15, "optB88-vdW": -1.51, "HSE06-D3(BJ)": -1.37, "ωB97M-V": -1.32, "spread": "0.36 eV (28%)"}, "vibrations": "calculated", "desorption": {"log10_prefactor_per_second_at_250_C": 20.6, "log10_rate_constant_per_second": {"r²SCAN+rVV10": [6.2, 9.0, 10.9], "rev-vdW-DF2": [8.0, 10.4, 12.0], "optB88-vdW": [3.7, 6.9, 9.1], "HSE06-D3(BJ)": [5.4, 8.3, 10.3], "ωB97M-V": [6.0, 8.8, 10.7], "spread": [4.3, 3.5, 2.9]}}}, "fastest_reaction_by_r²SCAN+rVV10_at_250_C": {"equation": "O–H* + HfCp(NMe₂)₃ → O–Hf(C₅H₅)(NMe₂)₂* + HNMe₂", "sort": "exchange of its NMe₂ with the face's O–H", "lengths_at_its_top_Å": {"O–H, parting": 1.85, "H–N, forming": 1.02, "Hf–O, forming": 2.92}, "reaction_energy_with_the_by_product_in_the_gas_eV": {"r²SCAN+rVV10": -1.74, "rev-vdW-DF2": -1.66, "optB88-vdW": -1.95, "HSE06-D3(BJ)": -1.9, "ωB97M-V": -1.85, "spread": "0.29 eV (17%)"}, "desorption_barrier_of_the_by_product_eV": {"r²SCAN+rVV10": 0.58, "rev-vdW-DF2": 0.46, "optB88-vdW": 0.57, "HSE06-D3(BJ)": 0.44, "ωB97M-V": 0.62, "spread": "0.18 eV (31%)"}, "vibrations": "calculated"}, "other_reactions": [{"equation": "O–H* + HfCp(NMe₂)₃ → O–Hf(NMe₂)₃* + CpH", "doubts": ["Some of these results are doubtful; see the notes after them."], "r²SCAN+rVV10": {"reaction_energy_with_the_by_product_in_the_gas_eV": -0.67}, "notes_on_the_results": {"doubts": ["Another proposed path, which might be lower, came to nothing in DFT."]}}], "notes_on_the_results": {"doubts": ["One of its paths starts from a minimum at about -1.8 eV in r²SCAN+rVV10, which lies below the bound molecule but wasn't counted as whole. A molecule that settles there is held more firmly, and may face higher barriers, than is given."]}}}, "inhibitor_on_the_clean_surfaces": {"W(110)": {"cell": "1.13 nm², 64 atoms before the gas, 3×3 k-points and 510 eV", "whole_molecule": {"held_by": "1 bond between its N and the face's W", "shortest_distances_Å": {"its N to the face's W": 2.28}, "bader_charge_of_the_bound_molecule_e": 0.01, "binding_energy_eV": {"r²SCAN+rVV10": -1.8, "rev-vdW-DF2": -1.6, "optB88-vdW": -1.64, "spread": "0.20 eV (11%)"}, "vibrations": "calculated", "desorption": {"log10_prefactor_per_second_at_250_C": 18.1, "log10_rate_constant_per_second": {"r²SCAN+rVV10": [-2.4, 1.5, 4.2], "rev-vdW-DF2": [0.0, 3.5, 5.8], "optB88-vdW": [-0.6, 3.0, 5.4], "spread": [2.4, 2.0, 1.6]}}}, "fastest_reaction_by_r²SCAN+rVV10_at_250_C": {"equation": "BuNH₂ → C₄H₁₀N* + H*, by C–H scission", "doubts": ["Some of these results are doubtful; see the notes after them."], "sort": "scission of one of its C–H bonds", "lengths_at_its_top_Å": {"C–H, parting": 1.48}, "bader_charge_of_the_gas's_atoms_at_its_end_e": -0.95, "reaction_energy_eV": {"r²SCAN+rVV10": -2.43, "rev-vdW-DF2": -2.06, "optB88-vdW": -1.98, "spread": "0.45 eV (19%)"}, "vibrations": "calculated", "log10_prefactor_per_second_at_250_C": 12.3, "notes_on_the_results": {"doubts": ["Its reaction energy is that of a lower form of the product, to which no way was calculated."]}}, "other_reactions": [{"equation": "BuNH₂ → C₄H₁₀N* + H*, by N–H scission", "r²SCAN+rVV10": {"reaction_energy_eV": -2.66}}]}, "SiO₂": {"cell": "1.45 nm², 101 atoms before the gas, 1×1 k-points and 540 eV", "whole_molecule": {"held_by": "1 hydrogen bond between its N and the face's H and 1 hydrogen bond between its H and the face's O", "shortest_distances_Å": {"its N to the face's H": 1.41, "its H to the face's O": 2.0}, "bader_charge_of_the_bound_molecule_e": 0.14, "binding_energy_eV": {"r²SCAN+rVV10": -1.31, "rev-vdW-DF2": -1.29, "optB88-vdW": -1.5, "HSE06-D3(BJ)": -1.35, "ωB97M-V": -1.23, "spread": "0.27 eV (21%)"}, "vibrations": "calculated", "desorption": {"log10_prefactor_per_second_at_250_C": 18.3, "log10_rate_constant_per_second": {"r²SCAN+rVV10": [3.4, 6.2, 8.2], "rev-vdW-DF2": [3.6, 6.5, 8.3], "optB88-vdW": [1.1, 4.4, 6.6], "HSE06-D3(BJ)": [2.9, 5.8, 7.8], "ωB97M-V": [4.3, 7.0, 8.8], "spread": [3.2, 2.6, 2.2]}}}, "fastest_reaction_by_r²SCAN+rVV10_at_250_C": {"equation": "OH* + BuNH₂ → C₄H₁₀N* + H₂O", "doubts": ["Some of these results are doubtful; see the notes after them."], "sort": "condensation of its N–H with the face's O–H group", "lengths_at_its_top_Å": {"N–H, parting": 1.24, "O–H, parting": 1.53, "Si–N, forming": 1.81, "H–O, forming": 1.24}, "reaction_energy_with_the_by_product_in_the_gas_eV": {"r²SCAN+rVV10": 0.26, "rev-vdW-DF2": 0.23, "optB88-vdW": 0.15, "HSE06-D3(BJ)": 0.19, "ωB97M-V": 0.23, "spread": "0.11 eV (42%)"}, "the_same_with_the_product_settled_to_a_lower_form_which_the_rates_do_not_use_eV": {"r²SCAN+rVV10": 0.15, "rev-vdW-DF2": 0.1, "optB88-vdW": -0.06, "HSE06-D3(BJ)": 0.05, "ωB97M-V": 0.1, "spread": "0.21 eV (140%)"}, "desorption_barrier_of_the_by_product_eV": {"r²SCAN+rVV10": 0.5, "rev-vdW-DF2": 0.47, "optB88-vdW": 0.53, "HSE06-D3(BJ)": 0.46, "ωB97M-V": 0.46, "spread": "0.07 eV (14%)"}, "vibrations": "calculated", "log10_prefactor_per_second_at_250_C": 12.5, "notes_on_the_results": {"doubts": ["Another proposed path, which might be lower, came to nothing in DFT."]}}, "other_reactions": [{"equation": "BuNH₂ → C₄H₁₀N* + H*, by N–H scission, opening one of the face's Si–O bonds", "r²SCAN+rVV10": {"reaction_energy_eV": -0.61}, "notes_on_the_results": {"doubts": ["At 250 °C its product mostly falls back."]}}]}}, "inhibitor_layers": {"W(110)": {"form": "a layer of C₄H₁₀N from BuNH₂, held by N–W bonds (BuNH₂ → C₄H₁₀N* + ½ H₂)", "molecules_in_the_cell": 9, "molecules_per_nm2": 6.1, "height_Å": 7.3, "bonds_to_the_face": {"N–W": {"for_each_molecule": 2.0, "mean_Å": 2.2}}, "share_of_the_face_hidden_from_above": 1.0, "widest_opening_from_above_Å": 0.0, "widest_opening_with_one_missing_Å": 0.4, "energy_of_adding_the_first_eV": {"r²SCAN+rVV10": -1.8, "rev-vdW-DF2": -1.68, "optB88-vdW": -1.74, "spread": "0.12 eV (7%)"}, "loss_by_heat": {"equation": "C₄H₁₀N* → C₄H₉N + H*", "doubts": ["Some of these results are doubtful; see the notes after them."], "reaction_energy_with_the_by_product_in_the_gas_eV": {"r²SCAN+rVV10": 1.78, "rev-vdW-DF2": 1.58, "optB88-vdW": 1.79, "spread": "0.21 eV (12%)"}, "vibrations": "calculated", "log10_rate_per_molecule_per_second": {"r²SCAN+rVV10": [1.1, 4.5, 6.3], "rev-vdW-DF2": [3.0, 5.0, 6.3], "optB88-vdW": [1.0, 3.8, 5.4], "spread": [2.0, 1.2, 0.9]}, "notes_on_the_results": {"doubts": ["The layer is crowded, in that its weakest molecule gains 0.7 eV less than a lone one in r²SCAN+rVV10. Any one molecule's loss can relieve that, so a fast loss may only thin the layer."]}}, "loss_by_H₂O": {"equation": "C₄H₁₀N* + H₂O → BuNH₂ + OH*", "doubts": ["Some of these results are doubtful; see the notes after them."], "reaction_energy_with_the_by_product_in_the_gas_eV": {"r²SCAN+rVV10": 0.2, "rev-vdW-DF2": 0.18, "optB88-vdW": 0.33, "spread": "0.15 eV (75%)"}, "vibrations": "calculated", "log10_rate_per_molecule_per_second": {"r²SCAN+rVV10": [-3.8, -2.6, -1.8], "rev-vdW-DF2": [-5.2, -3.7, -2.7], "optB88-vdW": [-4.4, -3.1, -2.2], "spread": [1.4, 1.1, 0.9]}, "notes_on_the_results": {"doubts": ["The layer is crowded, in that its weakest molecule gains 0.7 eV less than a lone one in r²SCAN+rVV10. Any one molecule's loss can relieve that, so a fast loss may only thin the layer."]}}}, "SiO₂": {"form": "a layer of C₄H₁₀N from BuNH₂, held by N–Si bonds, in place of some of the face's OH (BuNH₂ + OH* → C₄H₁₀N* + H₂O)", "molecules_in_the_cell": 5, "molecules_per_nm2": 3.4, "height_Å": 3.7, "bonds_to_the_face": {"N–Si": {"for_each_molecule": 1.0, "mean_Å": 1.7}}, "hydrogen_bonds": {"the face's O–H to its N": {"for_each_molecule": 0.2, "mean_Å": 1.83}, "its N–H to the face's O": {"for_each_molecule": 0.2, "mean_Å": 1.93}}, "share_of_the_face_hidden_from_above": 0.85, "widest_opening_from_above_Å": 2.6, "widest_opening_with_one_missing_Å": 2.5, "face's_protons_left_in_the_cell": {"O–H": 1}, "energy_of_adding_the_first_eV": {"r²SCAN+rVV10": 0.05, "rev-vdW-DF2": -0.01, "optB88-vdW": -0.16, "HSE06-D3(BJ)": -0.09, "ωB97M-V": -0.04, "spread": "0.21 eV"}, "notes_on_the_results": {"doubts": ["By r²SCAN+rVV10 this form wouldn't be taken up in 100 s at 100 Pa and then stay for a second, between 100 and 300 °C, so the layer may not form.", "At 200 °C, with the inhibitor at 100 Pa and what it gives off at 0.1 Pa, this layer's free energy is about 0.4 eV a cell above that of a layer of 1 molecule, by r²SCAN+rVV10 and a lone molecule's thermal terms. So it would fill only with more of the inhibitor, or less of that gas."]}}}, "precursor_on_a_full_layer": {"W(110)": {"note": "These take the layer as given, though r²SCAN+rVV10 doesn't show it to stay at 150 or 250 or 350 °C.", "cell": "1.48 nm², with 219 atoms in the slab and its layer, 2×2 k-points and a cutoff of 510 eV", "not_searched": ["The clean face's reaction HfCp(NMe₂)₃ → Hf(NMe₂)₃* + C₅H₅* wasn't searched here."], "whole_molecule": {"held_by": "no bond or hydrogen bond, going by distances", "shortest_distances_Å": {"its H to an inhibitor's H": 2.25}, "height_of_its_Hf_above_the_undisturbed_layer's_highest_heavy_atom_Å": 4.0, "bader_charge_of_the_bound_molecule_e": 0.01, "binding_energy_eV": {"r²SCAN+rVV10": -0.62, "rev-vdW-DF2": -0.53, "optB88-vdW": -0.81, "spread": "0.28 eV (45%)"}, "vibrations": "estimated", "desorption": {"log10_rate_constant_per_second": {"r²SCAN+rVV10": ["at once", "at once", "at once"], "rev-vdW-DF2": ["at once", "at once", "at once"], "optB88-vdW": [10.8, 12.4, "at once"]}}}}, "SiO₂": "It wasn't calculated, since this layer isn't shown to stay at any of these temperatures, by any of the methods."}, "precursor_on_a_layer_with_one_molecule_missing": {"W(110)": {"note": "These take the layer as given, though r²SCAN+rVV10 doesn't show it to stay at 150 or 250 or 350 °C.", "cell": "1.48 nm², with 204 atoms in the slab and its layer, 2×2 k-points and a cutoff of 510 eV", "not_searched": ["The clean face's reaction HfCp(NMe₂)₃ → Hf(NMe₂)₃* + C₅H₅* wasn't searched here."], "whole_molecule": {"held_by": "no bond or hydrogen bond, going by distances", "shortest_distances_Å": {"its H to an inhibitor's H": 2.18}, "height_of_its_Hf_above_the_undisturbed_layer's_highest_heavy_atom_Å": 3.0, "bader_charge_of_the_bound_molecule_e": 0.01, "binding_energy_eV": {"r²SCAN+rVV10": -0.74, "rev-vdW-DF2": -0.63, "optB88-vdW": -0.95, "spread": "0.32 eV (43%)"}, "vibrations": "estimated", "desorption": {"log10_rate_constant_per_second": {"r²SCAN+rVV10": [11.6, "at once", "at once"], "rev-vdW-DF2": [12.9, "at once", "at once"], "optB88-vdW": [9.1, 11.0, 12.3], "spread": [3.8, null, null]}}}}, "SiO₂": "It wasn't calculated, since this layer isn't shown to stay at any of these temperatures, by any of the methods."}, "comparison": {"about": "These are calculated steps on ideal slabs, and no forecast of whether or where a film grows, even where the methods agree. A rule that we built on such steps called 22 of 50 published cases of selective deposition rightly (44%), where always saying “no selectivity” gets 25. What follows comes from the same states as the rates above. The precursor's uptake is how often an empty site gains it for at least a second. Where the bound molecule stays that long, every collision is assumed to count, less any that a calculated saddle before that state turns back. Otherwise it's the collisions times the chance of its likeliest reaction that leaves its central atom there. It has a range where a product can fall back or carry that atom off, or where the whole molecule, if it ignored its neighbours, would fill most sites but leaves within a second, as the further step that uses that state up takes a second or no time. Where r²SCAN+rVV10 has a by-product leave within that second, its calculated exit is the further step, and gives no range. By our own criterion the inhibitor stays where a lone molecule takes the layer's form within 100 s at 100 Pa, and then can't return to the gas within a second. A form that loses an H to a metal, or an acidic one to a bare metallic nitride's N or a metal's adsorbed O (whose hop to the metal is assumed), stays instead unless it's over 0.2 eV uphill in free energy, with that H adsorbed or gone as H₂ at 0.1 Pa, and always where we lack the H's energy. The layer is then taken to be complete, unless heat removes one of its molecules, or takes one over the top of a scission on a metal (other than a β hydrogen's), within a second, which may only thin it, and the precursor then has no rate. Nor has it where a form that wouldn't last crosses such a top, or loses one of two fragments other than H, sooner than it returns to the gas. Otherwise, where no form stays the surface is taken to be clean, though a few molecules may still break there, and where only another form does, whose layer wasn't calculated, the precursor has no rate. A layer is full by our own cut-off on what a further molecule gains, and a missing molecule's site is as it was before the inhibitor came. Further bonds, cross-links and reactions of a molecule's leftover ligands are left out, and only a few sorts of loss were searched. A form that has given off a by-product is assumed not to return, though on a hydroxylated oxide it might, by taking a neighbouring OH's proton.", "the_inhibitor's_fate": {"W(110)": {"r²SCAN+rVV10": ["thins or decomposes", "thins or decomposes", "thins or decomposes"], "rev-vdW-DF2": ["thins or decomposes", "thins or decomposes", "thins or decomposes"], "optB88-vdW": ["thins or decomposes", "thins or decomposes", "thins or decomposes"]}, "SiO₂": {"r²SCAN+rVV10": ["reacts too slowly to stay", "reacts too slowly to stay", "reacts too slowly to stay"], "rev-vdW-DF2": ["reacts too slowly to stay", "reacts too slowly to stay", "reacts too slowly to stay"], "optB88-vdW": ["reacts too slowly to stay", "reacts too slowly to stay", "reacts too slowly to stay"], "HSE06-D3(BJ)": ["reacts too slowly to stay", "reacts too slowly to stay", "reacts too slowly to stay"], "ωB97M-V": ["reacts too slowly to stay", "reacts too slowly to stay", "reacts too slowly to stay"]}}, "log10_of_the_precursor's_uptake_on_W(110)_over_that_on_SiO₂": {"without the inhibitor": {"r²SCAN+rVV10": [0.0, 0.0, 0.0], "rev-vdW-DF2": [0.0, 0.0, 0.0], "optB88-vdW": [0.0, 0.0, 0.0], "spread": [0.0, 0.0, 0.0]}}, "at_250_C": {"the inhibitor": "By r²SCAN+rVV10, on W(110) the inhibitor thins or decomposes, and on SiO₂ it reacts too slowly to stay. On W(110) heat removes a better-held molecule of the layer in about 10^-5 s (C₄H₁₀N* → C₄H₉N + H*, +1.8 eV), which may only thin it, as it's crowded. What that leaves can differ from the calculated gap. On W(110) H₂O removes a better-held molecule of the layer in about 10^3 s (C₄H₁₀N* + H₂O → BuNH₂ + OH*, +0.2 eV), which may only thin it, as it's crowded. What that leaves can differ from the calculated gap. On W(110) the layer's form comes from scission of its N–H bond, but a lone molecule mostly reacts by scission of one of its C–H bonds, from which no way to that form was calculated. On SiO₂ the inhibitor would react in about 10^4.1 s, so a longer dose or a slightly lower barrier would leave some of it.", "without the inhibitor": "By r²SCAN+rVV10, on W(110) the precursor binds by 4.5 eV and stays, and is assumed to be taken up at every collision, which is an upper limit, as any barrier on its way in is left out. On W(110) its bound state already has a bond far longer than in the gas, and so is partly reacted. On SiO₂ the precursor is taken up by reacting (O–H* + HfCp(NMe₂)₃ → O–Hf(C₅H₅)(NMe₂)₂* + HNMe₂), at about 10^4 s⁻¹. Its calculated uptake is within tenfold on the two by all 3 methods. It's over 1 s⁻¹ on both by all 3 methods."}}, "run_times": {"about": "Measured hours of all the calculations that this pair draws on, most of which other records share. A card is a GPU.", "programs": ["dft", "dft", "PET-MAD-S 1.6.0", "dft-python", "simple-dftd3 1.7"], "r²SCAN+rVV10": {"core_hours": 2460.16, "card_hours": 0.39}, "rev-vdW-DF2": {"core_hours": 230.44}, "optB88-vdW": {"core_hours": 217.97}, "HSE06-D3(BJ)": {"core_hours": 3.81, "card_hours": 0.17}, "ωB97M-V": {"core_hours": 37.22, "card_hours": 0.27}, "searches, and other runs": {"core_hours": 896.84, "card_hours": 0.31}}}